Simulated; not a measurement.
{"formula": "Ba3Si6O12N2", "space_group": "P-3", "property": "shifts of the vibrations at Γ with pressure", "method": {"name": "harmonic modes at Γ, from force constants by perturbation theory in r²SCAN, in cells with 2% less and more volume, with the shape and atoms relaxed", "program": "The DFT code, with our own scripts for the modes and their slopes", "known_error": "In our tests on 14 insulators without moments, half of 62 measured slopes, all under 10 cm⁻¹ per GPa, were met within 0.4, and nine in ten within 1.1."}, "notes": ["A Grüneisen parameter is −d ln ν/d ln V, and a slope is that times the frequency over the bulk modulus, both at zero pressure and 0 K.", "In our tests, two codes' Grüneisen parameters differed by up to 0.15 for lines above 170 cm⁻¹, and mostly by up to 0.4 for those from 90 to 150, and none under 90 was compared. For a line near 90 cm⁻¹ that pressure softens fast, they were −5.9 and −4.4.", "Polar modes are taken at their transverse frequencies.", "The remaining notes are on the crystal's structure and ground state.", "The gap in r²SCAN is typically 20 to 30% too narrow, by our tests."], "values": {"highest_mode_slope_cm-1_per_GPa": 1.6, "highest_mode_gruneisen_parameter": 0.12, "least_gruneisen_parameter_of_modes_from_50_cm-1": -0.1, "modes": [{"frequency_cm-1": 71, "symmetry": "Au", "allowed_in": "infrared", "gruneisen_parameter": 1.0, "slope_cm-1_per_GPa": 0.9, "kinetic_energy_and_motion": "Ba 94%"}, {"frequency_cm-1": 86, "symmetry": "Eu", "allowed_in": "infrared", "gruneisen_parameter": 5.0, "slope_cm-1_per_GPa": 5.7, "kinetic_energy_and_motion": "Ba 54%, O 22%, Si 21%"}, {"frequency_cm-1": 90, "symmetry": "Eg", "allowed_in": "Raman", "gruneisen_parameter": 3.1, "slope_cm-1_per_GPa": 3.7, "kinetic_energy_and_motion": "Ba 99%"}, {"frequency_cm-1": 99, "symmetry": "Ag", "allowed_in": "Raman", "gruneisen_parameter": 2.2, "slope_cm-1_per_GPa": 2.9, "kinetic_energy_and_motion": "Ba 97%"}, {"frequency_cm-1": 106, "symmetry": "Eu", "allowed_in": "infrared", "gruneisen_parameter": 1.4, "slope_cm-1_per_GPa": 1.9, "kinetic_energy_and_motion": "Ba 91%"}, {"frequency_cm-1": 144, "symmetry": "Au", "allowed_in": "infrared", "gruneisen_parameter": 2.4, "slope_cm-1_per_GPa": 4.6, "kinetic_energy_and_motion": "Ba 51%, O 28%, Si 17%"}, {"frequency_cm-1": 149, "symmetry": "Eg", "allowed_in": "Raman", "gruneisen_parameter": -0.1, "slope_cm-1_per_GPa": -0.3, "kinetic_energy_and_motion": "O 71%, Si 23%"}, {"frequency_cm-1": 171, "symmetry": "Au", "allowed_in": "infrared", "gruneisen_parameter": 0.08, "slope_cm-1_per_GPa": 0.2, "kinetic_energy_and_motion": "O 88%"}, {"frequency_cm-1": 176, "symmetry": "Ag", "allowed_in": "Raman", "gruneisen_parameter": 1.57, "slope_cm-1_per_GPa": 3.7, "kinetic_energy_and_motion": "O 60%, Si 39%"}, {"frequency_cm-1": 177, "symmetry": "Eg", "allowed_in": "Raman", "gruneisen_parameter": 1.44, "slope_cm-1_per_GPa": 3.4, "kinetic_energy_and_motion": "O 72%, Si 27%"}, {"frequency_cm-1": 200, "symmetry": "Eu", "allowed_in": "infrared", "gruneisen_parameter": 1.71, "slope_cm-1_per_GPa": 4.5, "kinetic_energy_and_motion": "O 81%, Si 16%"}, {"frequency_cm-1": 218, "symmetry": "Ag", "allowed_in": "Raman", "gruneisen_parameter": 0.63, "slope_cm-1_per_GPa": 1.8, "kinetic_energy_and_motion": "O 49%, N 32%, Si 18%"}, {"frequency_cm-1": 223, "symmetry": "Au", "allowed_in": "infrared", "gruneisen_parameter": 1.28, "slope_cm-1_per_GPa": 3.8, "kinetic_energy_and_motion": "O 74%, N 17%"}, {"frequency_cm-1": 246, "symmetry": "Ag", "allowed_in": "Raman", "gruneisen_parameter": 0.84, "slope_cm-1_per_GPa": 2.8, "kinetic_energy_and_motion": "O 76%, Si 23%"}, {"frequency_cm-1": 278, "symmetry": "Eg", "allowed_in": "Raman", "gruneisen_parameter": 0.91, "slope_cm-1_per_GPa": 3.3, "kinetic_energy_and_motion": "O 90%"}, {"frequency_cm-1": 279, "symmetry": "Eu", "allowed_in": "infrared", "gruneisen_parameter": 0.89, "slope_cm-1_per_GPa": 3.3, "kinetic_energy_and_motion": "O 95%"}, {"frequency_cm-1": 297, "symmetry": "Au", "allowed_in": "infrared", "gruneisen_parameter": 1.05, "slope_cm-1_per_GPa": 4.1, "kinetic_energy_and_motion": "O 92%"}, {"frequency_cm-1": 319, "symmetry": "Eg", "allowed_in": "Raman", "gruneisen_parameter": 0.43, "slope_cm-1_per_GPa": 1.8, "kinetic_energy_and_motion": "O 75%, Si 24%"}, {"frequency_cm-1": 335, "symmetry": "Ag", "allowed_in": "Raman", "gruneisen_parameter": 0.28, "slope_cm-1_per_GPa": 1.2, "kinetic_energy_and_motion": "O 76%, Si 19%"}, {"frequency_cm-1": 358, "symmetry": "Eu", "allowed_in": "infrared", "gruneisen_parameter": 0.16, "slope_cm-1_per_GPa": 0.7, "kinetic_energy_and_motion": "O 63%, Si 37%"}, {"frequency_cm-1": 378, "symmetry": "Eu", "allowed_in": "infrared", "gruneisen_parameter": 0.34, "slope_cm-1_per_GPa": 1.7, "kinetic_energy_and_motion": "O 73%, Si 26%"}, {"frequency_cm-1": 409, "symmetry": "Ag", "allowed_in": "Raman", "gruneisen_parameter": 0.51, "slope_cm-1_per_GPa": 2.8, "kinetic_energy_and_motion": "O 76%, Si 21%"}, {"frequency_cm-1": 429, "symmetry": "Eg", "allowed_in": "Raman", "gruneisen_parameter": 0.1, "slope_cm-1_per_GPa": 0.6, "kinetic_energy_and_motion": "Si 50%, O 44%"}, {"frequency_cm-1": 442, "symmetry": "Au", "allowed_in": "infrared", "gruneisen_parameter": 0.36, "slope_cm-1_per_GPa": 2.1, "kinetic_energy_and_motion": "O 66%, Si 25%"}, {"frequency_cm-1": 471, "symmetry": "Eg", "allowed_in": "Raman", "gruneisen_parameter": 0.26, "slope_cm-1_per_GPa": 1.6, "kinetic_energy_and_motion": "O 66%, Si 33%"}, {"frequency_cm-1": 481, "symmetry": "Eu", "allowed_in": "infrared", "gruneisen_parameter": 0.27, "slope_cm-1_per_GPa": 1.8, "kinetic_energy_and_motion": "O 60%, Si 35%"}, {"frequency_cm-1": 504, "symmetry": "Ag", "allowed_in": "Raman", "gruneisen_parameter": 0.59, "slope_cm-1_per_GPa": 4.0, "kinetic_energy_and_motion": "O 74%, N 15%"}, {"frequency_cm-1": 514, "symmetry": "Au", "allowed_in": "infrared", "gruneisen_parameter": 0.06, "slope_cm-1_per_GPa": 0.4, "kinetic_energy_and_motion": "N 48%, Si 26%, O 25%"}, {"frequency_cm-1": 568, "symmetry": "Ag", "allowed_in": "Raman", "gruneisen_parameter": 0.3, "slope_cm-1_per_GPa": 2.3, "kinetic_energy_and_motion": "N 42%, O 36%, Si 21%"}, {"frequency_cm-1": 614, "symmetry": "Au", "allowed_in": "infrared", "gruneisen_parameter": 0.26, "slope_cm-1_per_GPa": 2.1, "kinetic_energy_and_motion": "Si 67%, O 26%"}, {"frequency_cm-1": 666, "symmetry": "Eu", "allowed_in": "infrared", "gruneisen_parameter": 0.46, "slope_cm-1_per_GPa": 4.1, "kinetic_energy_and_motion": "Si 54%, O 42%"}, {"frequency_cm-1": 715, "symmetry": "Eg", "allowed_in": "Raman", "gruneisen_parameter": 0.52, "slope_cm-1_per_GPa": 4.9, "kinetic_energy_and_motion": "Si 55%, O 40%; stretches Si–O"}, {"frequency_cm-1": 742, "symmetry": "Ag", "allowed_in": "Raman", "gruneisen_parameter": 0.39, "slope_cm-1_per_GPa": 3.8, "kinetic_energy_and_motion": "Si 84%, O 16%"}, {"frequency_cm-1": 751, "symmetry": "Au", "allowed_in": "infrared", "gruneisen_parameter": 0.51, "slope_cm-1_per_GPa": 5.1, "kinetic_energy_and_motion": "Si 59%, O 36%; stretches Si–O"}, {"frequency_cm-1": 905, "symmetry": "Eu", "allowed_in": "infrared", "gruneisen_parameter": 0.46, "slope_cm-1_per_GPa": 5.5, "kinetic_energy_and_motion": "N 52%, O 24%, Si 24%; stretches Si–O"}, {"frequency_cm-1": 932, "symmetry": "Eg", "allowed_in": "Raman", "gruneisen_parameter": 0.43, "slope_cm-1_per_GPa": 5.3, "kinetic_energy_and_motion": "N 53%, O 28%, Si 19%"}, {"frequency_cm-1": 950, "symmetry": "Ag", "allowed_in": "Raman", "gruneisen_parameter": 0.22, "slope_cm-1_per_GPa": 2.8, "kinetic_energy_and_motion": "O 78%, Si 22%; stretches Si–O"}, {"frequency_cm-1": 985, "symmetry": "Eg", "allowed_in": "Raman", "gruneisen_parameter": 0.35, "slope_cm-1_per_GPa": 4.6, "kinetic_energy_and_motion": "O 61%, Si 27%; stretches Si–O"}, {"frequency_cm-1": 1002, "symmetry": "Eu", "allowed_in": "infrared", "gruneisen_parameter": 0.31, "slope_cm-1_per_GPa": 4.1, "kinetic_energy_and_motion": "O 60%, Si 23%, N 17%; stretches Si–O"}, {"frequency_cm-1": 1003, "symmetry": "Au", "allowed_in": "infrared", "gruneisen_parameter": 0.45, "slope_cm-1_per_GPa": 6.0, "kinetic_energy_and_motion": "O 58%, Si 42%; stretches Si–O"}, {"frequency_cm-1": 1017, "symmetry": "Eu", "allowed_in": "infrared", "gruneisen_parameter": 0.42, "slope_cm-1_per_GPa": 5.6, "kinetic_energy_and_motion": "O 51%, Si 37%; stretches Si–O"}, {"frequency_cm-1": 1039, "symmetry": "Eg", "allowed_in": "Raman", "gruneisen_parameter": 0.33, "slope_cm-1_per_GPa": 4.5, "kinetic_energy_and_motion": "O 53%, Si 33%; stretches Si–O"}, {"frequency_cm-1": 1054, "symmetry": "Ag", "allowed_in": "Raman", "gruneisen_parameter": 0.38, "slope_cm-1_per_GPa": 5.4, "kinetic_energy_and_motion": "O 58%, Si 42%; stretches Si–O"}, {"frequency_cm-1": 1057, "symmetry": "Au", "allowed_in": "infrared", "gruneisen_parameter": 0.12, "slope_cm-1_per_GPa": 1.6, "kinetic_energy_and_motion": "O 77%, Si 23%; stretches Si–O"}], "bulk_modulus_GPa": 75, "percent_change_of_axes_for_1_percent_of_volume": {"a": 0.25, "c": 0.5}}, "structure": {"cell": {"a": 7.521, "c": 6.487}, "sites": [["Ba", "1a", 0, 0, 0], ["Ba", "2d", "1/3", "2/3", 0.102], ["Si", "6g", 0.1713, 0.4068, 0.6103], ["O", "6g", 0.0154, 0.3178, 0.4101], ["O", "6g", 0.0615, 0.3607, 0.8283], ["N", "2d", "1/3", "2/3", 0.5647]], "relaxed_in": "r²SCAN", "starting_structure": "a calculated one from the Materials Project"}, "ground_state": {"method": "r²SCAN", "program": "dft", "energy_above_hull_meV_per_atom": 0, "magnetic_order": "none"}, "notes_on_the_results": {"notes": ["A separate calculation of its harmonic spectrum, by frozen waves, found no imaginary mode at its own wavevectors."]}, "run_times": {"this_property": ["r²SCAN relaxation in a fixed cell, 5 runs (23 atoms, 150 k-points): from 7 s (2 steps) to 23 s (5 steps) on 16 vCPUs (AMD EPYC), summing to 75 s.", "r²SCAN DFPT Γ-point phonons with their ground state, 3 runs (23 atoms, 36 k-points): 28 to 32 s each on 16 vCPUs (AMD EPYC), summing to 91 s.", "Together these used 44 vCPU-minutes."]}}